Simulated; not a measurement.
{"film": "amorphous In–Ga–Zn oxide (In:Ga:Zn = 2:1:3)", "defect": "one added H", "method": "Plane-wave PAW DFT in VASP 6.6.1, with the potentials In_d, Ga_d_GW, Zn, O and H, at 450 eV, in a periodic amorphous cell of about 72 metal atoms, made self-consistent at the one k-point (¼, ¼, ¼). Each run begins with a rough one in PBEsol, which in a charged cell gives a BRMIX warning, as it starts from neutral atoms. Every run is a single point at a structure that r²SCAN relaxed in our DFT code, in a cell that a learned potential had quenched. A defect's structure is a minimum from a search about one site. It needn't be the lowest there, nor its charge the stable one. The cell has one defect for about 100 O, and a uniform background cancels any charge. Its O are matched to the perfect film's by the least movement, which also names any vacant site, and a distance from the defect is from the nearest of that site and its H. r²SCAN and LAK are meta-GGAs, and HSE06 is a screened hybrid. A shift is a core electron's binding energy, as XPS sees it, less its element's mean in the perfect cell. An initial-state shift has no hole, and is that of the depth of r²SCAN's 1s level, for the metals too. A shift with the hole comes from the cost in total energy of taking an electron from one atom's O 1s, In 3d, Ga 2p or Zn 2p shell and out of the cell, while the valence electrons relax, without spin, and the atoms and the other core electrons are held. That cost less the 1s level's depth is set against its mean over eight O, or two atoms of that metal, drawn at random from the perfect cell, and the difference is added to the initial-state shift. A defect's cell is aligned with the perfect one on the levels of the half of the atoms that lie furthest from the defect. The atoms described are any hydroxyl's O, the nearest metal to any H on metal and, where electrons are trapped, the nearby metal or pair of metals whose spheres gain most s electrons in r²SCAN. Beside an H, those must also match the metals that hold the electrons in our DFT code. If that leaves no O or no metal, the most changed one is added, which is that within 4 Å whose 1s level the defect moves most, up or down. In, Ga and Zn count as bonded to O within 2.65, 2.35 and 2.5 Å, and to H within 2.45, 2.2 and 2.25, and H to O within 1.3.", "film's_making": "The film is modelled by 7 cubic, periodic and stoichiometric cells of 162 atoms, with no surface and no hydrogen of their own. A learned potential cooled each from a melt, at 10 K/ps from 1,900 to 700 K, at no pressure. 3 more of this film's cells were dropped for beginning to crystallise. r²SCAN relaxed the cells to zero pressure, though a cube keeps a shear stress of about 1 GPa, and aged them: it put a vacancy (neutral, and +2) or a proton at each O, or a hydride beside each metal atom, relaxed, undid that and relaxed again, and kept any form that was over 0.04 eV lower with no O–O or metal–metal bond. A wider search can still find lower ones. A sputtered or ALD film isn't made so, and its structure may differ.", "known_errors": "An initial-state shift can have the wrong sign beside a defect: in our first 450 or so defects, r²SCAN's hole added 0.4 to 1.0 eV at a hydroxyl, and took 0.3 to 1.0 eV from a metal with trapped electrons, 0.2 ± 0.1 from a hydride's metal and 0.1 ± 0.2 from an O beside a vacancy. Beside a charged defect that was alone, with no free carriers, the shifts would be roughly 0.2 eV higher for each positive charge and lower for each negative one, which can be 100% of them, and that isn't added. The few drawn atoms leave the zero of the shifts with a hole unsure by about 0.04 eV, or 8% of a shift of 0.5 eV. In five defects' cells, a cutoff of 600 eV or four k-points moved r²SCAN's shifts by at most 0.01 eV, or 2% of their mean size. Between gases, such shifts were within about 5% of those of PySCF with all electrons, though each metal had only two or three gases. No larger cell was tried, and no second code has repeated a film.", "lab_check": "Against hydroxyls' measured O 1s shifts in eight crystalline hydroxides and oxyhydroxides, r²SCAN's were 14% (0.16 eV) off on average, mostly too small, which passes our bar of 25%. LAK's and HSE06's were 12% off. In amorphous InGaZnO₄, ZnGa₂O₄ and ZnAl₂O₄, seven separations of O 1s from a metal's line, less the same in that metal's own oxide, were 92% (0.23 eV) off in r²SCAN, which misses that bar, though the sources themselves scatter by 0.1 to 0.3 eV. The shifts of metal–metal bonds in GaSe and InSe had the right sign and were 33% too small, but are too few for a test. No shift at a vacancy or a hydride was checked.", "series": "XPS shifts: added H atoms in amorphous In–Ga–Zn oxide (In:Ga:Zn = 2:1:3)", "cell": {"name": "cell 1, site 112", "atoms_with_no_defect": "In24 Ga12 Zn36 O90", "side_Å": 12.56, "film's_density_g/cm³": 6.06}, "charge": "+1", "hydrogen_is": "a hydroxyl", "atoms_within_4_Å_of_the_defect_or_described_below,_by_their_numbers_in_this_cell,_xyz_in_Å": "H 162: 0.00 0.00 0.00; O 158: 0.44 0.82 -0.32; O 98: -1.06 -1.34 0.51; Ga 30: 2.31 0.52 -0.21; In 9: -1.45 1.59 1.39; O 89: -0.15 -0.83 -2.42; O 112: -0.06 0.45 2.58; In 10: 0.00 -2.46 -1.02; In 15: -1.25 1.06 -2.30; O 100: 2.47 -0.60 1.24; In 3: -0.22 -1.82 2.44; O 136: -2.03 2.25 -0.74; Zn 54: 1.86 0.63 2.58; Ga 33: -2.92 -1.41 0.82; O 103: -3.15 0.39 1.07; O 110: 0.54 -3.42 0.89; Zn 36: 1.51 3.20 0.56; O 134: -0.32 3.38 1.23; O 113: 3.20 -0.07 -1.70; O 145: 3.00 2.15 0.17; O 140: 0.58 1.83 -3.19; In 4: 1.74 0.09 -3.35; O 142: 1.96 -2.92 -1.65", "atoms": [{"line": "O 1s of atom 158", "is": "a hydroxyl's O", "neighbours_(and_how_many_O_each_metal_has)": "Ga at 1.90 Å (4 O), In at 2.61 Å (6 O); H at 0.984 Å", "from_the_defect_Å": 0.98, "in_the_perfect_film": "Ga at 1.85 Å (4 O), In at 2.22 Å (5 O), In at 2.34 Å (6 O)", "moved_from_there_Å": 0.22, "initial-state_shift_in_r²SCAN_eV": 0.75, "of_which_the_change_from_the_perfect_film_eV": 1.12, "shift_with_the_hole_eV": {"r²SCAN": 1.42, "LAK": 1.59, "HSE06": 1.45}}, {"line": "In 3d of atom 9", "is": "the most changed metal within 4 Å", "neighbours": "O at 2.10, 2.12, 2.16, 2.26 and 2.31 Å; nearest metal Ga at 3.10 Å", "from_the_defect_Å": 2.56, "in_the_perfect_film": "O at 2.14, 2.14, 2.20, 2.22 and 2.28 Å; nearest metal Ga at 3.13 Å", "moved_from_there_Å": 0.43, "initial-state_shift_in_r²SCAN_eV": 0.61, "of_which_the_change_from_the_perfect_film_eV": 0.3, "shift_with_the_hole_eV": {"r²SCAN": 0.55, "LAK": 0.57, "HSE06": 0.61}}], "other_atoms_within_4_Å": {"columns": "the atom (and its neighbours), its distance from the defect in Å, its initial-state shift in r²SCAN, and the change in that from the perfect film, in eV", "rows": ["O 98 (In2Ga) 1.78 0.28 0.22", "Ga 30 (4 O) 2.38 0.09 0.22", "O 89 (In3Zn) 2.56 0.43 0.04", "O 112 (In2GaZn) 2.62 0.52 0.08", "In 10 (5 O) 2.66 0.28 0.07", "In 15 (6 O) 2.82 0.78 0.17", "O 100 (InGaZn) 2.83 0.26 0.10", "In 3 (6 O) 3.05 0.32 0.12", "O 136 (In2GaZn) 3.12 0.66 0.18", "Zn 54 (3 O) 3.24 1.03 0.10", "Ga 33 (4 O) 3.34 -0.05 0.13", "O 103 (InGaZn) 3.35 -0.09 0.14", "O 110 (In2GaZn) 3.57 -0.17 0.01", "Zn 36 (4 O) 3.58 0.44 0.21", "O 134 (In2GaZn) 3.61 0.20 0.23", "O 113 (In3Ga) 3.62 0.60 0.12", "O 145 (InGaZn) 3.70 -0.08 0.19", "O 140 (In3Zn) 3.72 0.33 0.06", "In 4 (6 O) 3.78 0.06 0.06", "O 142 (In2GaZn) 3.89 0.06 0.03"]}, "initial-state_shifts_in_r²SCAN_of_the_cell's_89_O_other_than_a_hydroxyl's": {"mean_change_from_the_perfect_film_of_the_12_within_4_Å_eV": 0.12, "greatest_eV": {"here": 0.66, "at_the_same_sites_in_the_perfect_film": 0.59}, "number_over_+0.8_eV": {"here": 0, "at_the_same_sites_in_the_perfect_film": 0}}, "rough_addition_to_the_shifts_beside_the_defect_if_it_were_alone,_with_no_background_or_free_carriers,_as_a_point_charge_in_the_film's_calculated_static_permittivity_eV": 0.18, "mean_seconds_for_one_hole_on_16_vCPUs,_with_the_last_two_starting_from_r²SCAN's_orbitals": {"the start in PBEsol": 308, "r²SCAN": 458, "LAK": 564, "HSE06": 3574}, "run_times": ["r²SCAN ground state, with core levels and field gradients, in VASP, 2 runs (162 to 163 atoms): 620 to 709 s each on 16 vCPUs (AMD EPYC, Intel Xeon).", "single points with a core hole in r²SCAN, then LAK, then HSE06, in VASP, 2 runs (163 atoms): 4,612 to 5,201 s each on 16 vCPUs (AMD EPYC).", "LAK ground state, with core levels and field gradients, in VASP (163 atoms): 733 s on 16 vCPUs (AMD EPYC).", "HSE06 ground state, with core levels and field gradients, in VASP (163 atoms): 4,762 s on 16 vCPUs (AMD EPYC)."]}